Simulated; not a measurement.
{"formula": "AgCdAlTe3", "space_group": "Cm", "property": "lattice thermal conductivity", "of": {"temperature_K": 600}, "method": {"name": "the phonons' Boltzmann equation with three-phonon, four-phonon and isotope scattering, and wave-like tunnelling between branches, on forces from r²SCAN+rVV10", "program": "The DFT code, phono3py 4.13 and FourPhonon 1.3, with our own scripts for the force constants", "known_error": "In our tests near 300 K, some in PBEsol, crystals that were too anharmonic for this method or had imaginary modes came out at 0.3 to 4 times the measured value."}, "notes": ["The crystal is taken as perfectly ordered, and any mixing of its elements on one kind of site, as in a solid solution, would usually lower the conductivity, and greatly if their masses differ widely.", "An element's sites are numbered in the order in which the structure lists them.", "Wavevectors q are in the reciprocal axes of the conventional cell.", "The values leave out spin–orbit coupling.", "The remaining notes are on the crystal's structure and ground state.", "r²SCAN+rVV10 puts Cu's and Ag's filled d levels too high, so such a compound's gap is typically 0.6 to 1.1 eV too narrow, and can close."], "caution": "Some of these results are doubtful; see the notes after them.", "values": {"conductivity_W_per_m_K": null}, "structure": {"cell": {"a": 14.828, "b": 4.427, "c": 6.434, "beta": 115.74}, "sites": [["Ag", "2a", 0, 0, 0], ["Cd", "2a", 0.3283, 0, 0.3257], ["Al", "2a", 0.6595, 0, 0.6421], ["Te", "2a", 0.1602, 0, 0.8833], ["Te", "2a", 0.5014, 0, 0.2558], ["Te", "2a", 0.8242, 0, 0.5899]], "relaxed_in": "r²SCAN+rVV10", "starting_structure": "a calculated one, made by putting other elements into a structure from the Materials Project or the Crystallography Open Database and relaxing it with the learned potential PET-OMat"}, "ground_state": {"method": "r²SCAN+rVV10", "program": "dft", "energy_above_hull_meV_per_atom": 20, "magnetic_order": "none"}, "notes_on_the_results": {"notes": ["The conductivity isn't settled, since in displacements as large as thermal motion's at 600 K the cubic forces are 32.1% of the harmonic ones, and we trust force constants of the lattice at rest only up to 30%. The fitted force constants give no imaginary phonon.", "Its phonons' widths are on average 8.2% of their frequencies, where we trust this perturbation theory only up to 8%. Without four-phonon scattering, whose calculated rates are unsure once they are so high, the mean width would be 4.8%. The solution itself came to 0.75 W/(m K), as a mean over directions. That and the figures below may be far off, and count as no values. In our tests, crystals that were too anharmonic mostly came out at 0.4 to 0.9 times their measured conductivities, but CuI at 4 times. The force constants were fitted to the forces in 244 randomly displaced supercells, with Born charges found by perturbation theory with r²SCAN.", "By direction, the solution came to 0.68 W/(m K) along a, 0.90 along b and 0.68 along c, and its principal values are 0.65, 0.69 and 0.90. The lowest lies 28° from the normal to b and c.", "The heat capacity is 1.29 MJ/(m³ K). In displacements as large as classical thermal motion's, the cubic forces are 32% of the harmonic ones. The strongest bonds set that figure, which says little of a loosely held atom. Over all the modes, most of which carry little heat, the phonons' widths are on average 8.2% of their frequencies, and would be 4.8% without four-phonon scattering. Four-phonon collisions make 43% of the scattering of those that carry the heat.", "Half of the heat is carried by phonons below 21 cm⁻¹, and nine tenths below 85, in a spectrum that reaches 346 and whose widest gap runs from 164 to 241. Half is carried by free paths of over 17 nm, in modes that hold 0.61% of the heat capacity. Half is carried by phonons that are faster than 1.6 km/s, and half by those that live longer than 9.9 ps. These medians follow whichever modes still carry the heat, so more scattering can raise them.", "By frequency, in steps of 20 cm⁻¹ from zero, the shares of the heat are 47, 22, 11, 8, 5, 2, 0 and 0%, with 5% above 160. By branch, counted from the lowest at each wavevector, the first 6 carry 23, 29, 11, 9, 4 and 5%, and the other 12 together 18%.", "These are the 8 modes with the largest shares of the heat on this mesh of 2,210 wavevectors, each with its number of equivalent wavevectors, its frequency, speed and lifetime, and their joint share: branch 2 at q = (0, 1/17, 0), ×2, 9 cm⁻¹, 2.0 km/s, 110 ps, 2.5%; branch 2 at q = (2/13, 0, −1/13), ×2, 8 cm⁻¹, 1.7 km/s, 160 ps, 2.5%; branch 2 at q = (1/5, 0, 0), ×2, 10 cm⁻¹, 2.0 km/s, 100 ps, 2.5%; branch 3 at q = (2/13, 0, −1/13), ×2, 16 cm⁻¹, 3.5 km/s, 37 ps, 2.4%; branch 2 at q = (3/65, 0, 1/13), ×2, 8 cm⁻¹, 1.6 km/s, 140 ps, 2.1%; branch 1 at q = (2/13, 0, −1/13), ×2, 7 cm⁻¹, 1.7 km/s, 130 ps, 2.0%; branch 2 at q = (2/13, 1/17, −1/13), ×4, 11 cm⁻¹, 2.1 km/s, 48 ps, 1.9%; branch 2 at q = (3/65, 1/17, 1/13), ×4, 13 cm⁻¹, 2.1 km/s, 42 ps, 1.7%. The modes nearest Γ also stand for the longer waves that the mesh misses, so their shares, and those of the lowest frequencies, depend on the mesh. The four-phonon rates are sampled at random, so the lifetime and share of a mode that is scattered mostly that way can be far off.", "It would be 86% higher without four-phonon scattering, the same with one isotope of each element, and the same by relaxation times, which treat every collision as resisting the flow. Tunnelling between modes gives 14% of it, or 0.10 W/(m K), which is left out of the shares of the heat above. Our own correction for the longest sound waves, which phono3py's mesh samples poorly, gives 12% of the conductivity. In grains of 100 nm, whose walls scatter every phonon, it is 0.57 W/(m K), or 76% as much. Of the heat in those grains, tunnelling aside, half is carried below 32 cm⁻¹ and nine tenths below 97, and the lowest three branches carry 52%. With the bulk crystal's tunnelling, the conductivity within such a grain is 0.48 W/(m K) along a, 0.75 along b and 0.48 along c. Tunnelling isn't calculated again for the mean values without four-phonon scattering, with one isotope of each element and in grains, but is held at 0.10 W/(m K).", "By the fitted force constants, the lowest optical mode at Γ is 26 cm⁻¹, moving the atoms mostly along b, with 44% of its kinetic energy on Te (24% on Te2 and 18% on Te3), 34% on Ag and 22% on Cd; and the lowest mode of the waves that double the cell, at the zone-boundary point q = (1, 0, 0), is 19 cm⁻¹, moving the atoms mostly along b, with 50% of its kinetic energy on Te (31% on Te2 and 11% on Te3), 36% on Ag and 13% on Cd. Under 40 cm⁻¹ the fit can be off by tens of cm⁻¹, and can hide a weak instability.", "At 600 K its phonons are strongly damped. Heat then also shifts their frequencies, which is left out, and can change the value by a third or more.", "A separate calculation of its harmonic spectrum, by frozen waves, found no imaginary mode at its own wavevectors."]}, "run_times": {"this_property": ["Drawing of randomly displaced supercells: 1 s on 4 vCPUs (AMD EPYC).", "r²SCAN+rVV10 single point, 174 runs: from 8 s (24 atoms, 12 k-points) to 27 s (30 atoms, 24 k-points) on 16 vCPUs (AMD EPYC), summing to 37 min.", "r²SCAN+rVV10 single point, 74 runs: from 16 s (18 atoms, 12 k-points) to 31 s (18 atoms, 18 k-points) on 4 vCPUs (AMD EPYC), summing to 30 min.", "r²SCAN DFPT permittivity and Born charges with their ground state (6 atoms, 135 k-points, further k-points of its own for the field's response): 39 s on 16 vCPUs (AMD EPYC).", "phono3py and FourPhonon, phonon Boltzmann transport with three-phonon scattering and randomly sampled four-phonon processes, after a fit of force constants to given forces (6 atoms, 2,210 three-phonon q-points): 8.5 min on 16 vCPUs (AMD EPYC).", "Together these used 14 vCPU-hours."]}}